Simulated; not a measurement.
{"formula": "CrSbSe3", "space_group": "P2_1/m", "property": "magnetocrystalline anisotropy and orbital moments", "method": {"name": "r²SCAN with spin–orbit coupling, in the projected form, by second variation", "program": "dft", "known_error": "On insulators with first-row d³ or high-spin d⁵ ions in our tests, it missed the measured anisotropy by up to 0.35 meV per magnetic atom. On eight of those in the DFT code, second variation missed by up to 0.13 meV, which was half of that crystal's measured value, and gave the wrong sign for one with a tiny anisotropy. r²SCAN has no unique form for spins that can tilt. On 60 random magnets with small cells, in the DFT code but with older PAW data and coarser k-meshes, the spin–orbit part in its multicollinear form, which we trust less, differed from the projected form's by a median of 21%, and had the other sign for 6. In the projected form, second variation came within 10% of self-consistent runs for 56 of the 58 of those that had both."}, "notes": ["These values belong to the calculated collinear order, which may well not be the real one, and another order would have others.", "The anisotropy field is 2K/M, the magnetic hardness is √(K/μ₀M²), and the bound on the energy product is for a coercivity as large as that field.", "The anisotropy is for 0 K, and includes the dipolar energy. We haven't tested the orbital moments against measurements.", "An element's sites are numbered as they come in the structure.", "The remaining notes are on the crystal's structure and ground state.", "r²SCAN+rVV10 can choose the wrong magnetic order, or give one to a crystal that really has none."], "caution": "The crystal's structure or ground state is in some doubt; see the notes after the results.", "values": {"anisotropy_constant_MJ_per_m3": 0.086, "anisotropy_energy_meV_per_magnetic_atom": 0.065, "easy_axis": "[2 0 −1]", "hard_axis": "b", "direction_is_clear_of_the_known_error": false, "anisotropy_field_T": 0.75, "magnetic_hardness_parameter": 1.14, "bound_on_the_energy_product_kJ_per_m3": 17, "spin_magnetisation_T": 0.29, "orbital_moments_μB": {"spins along [2 0 −1]": {"Sb": -0.002, "Se1": 0.006, "Se2": 0.002, "Se3": 0.004}, "spins along [101]": {"Sb": -0.004, "Se1": 0.005, "Se2": 0.004, "Se3": 0.006}}}, "measured": ["Measured on CrSbSe3 (Pnma): net moment 0.6 μB/atom (at 1.8 K, by magnetometry, on a polycrystal).", "Measured on CrSbSe3 (Pnma): saturation moment per atom 0.6 μB (polycrystal, saturation magnetisation by VSM at 1.8 K)."], "structure": {"cell": {"a": 6.75, "b": 3.789, "c": 9.477, "beta": 90.03}, "sites": [["Cr", "2e", 0.0733, 0.25, 0.3312], ["Sb", "2e", 0.4179, 0.25, 0.6987], ["Se", "2e", 0.0713, 0.25, 0.8242], ["Se", "2e", 0.3858, 0.25, 0.1601], ["Se", "2e", 0.7942, 0.25, 0.5121]], "relaxed_in": "r²SCAN+rVV10", "starting_structure": "a calculated one from the Alexandria database"}, "ground_state": {"method": "r²SCAN+rVV10", "program": "dft", "energy_above_hull_meV_per_atom": 46, "magnetic_order": "ferromagnetic", "kind_of_order_is_decided_in_this_method": false}, "notes_on_the_results": {"notes": ["Spin–orbit coupling is added to the collinear state by second variation. In r²SCAN the spin moments within atomic spheres are Cr 3.01, Se1 −0.10, Se2 −0.08, Se3 −0.10 μB. Without spin–orbit coupling, and on a rough k-mesh, the gap is about 0.2 eV.", "The easiest direction comes out as [2 0 −1]. Spins along [101] cost 0.065 meV per magnetic atom more, and along b, the hardest, 0.074. The barrier between the first two is K = 0.086 MJ/m³, to within about 0.008 from the k-points and their smearing. In our tests on insulators semilocal functionals have missed by as much as this K, so which direction is easiest is in some doubt.", "In meV per magnetic atom, the energy along [101] less that along [2 0 −1] is made of +0.060 from spin–orbit coupling in second variation and +0.005 from the dipolar fields between the atoms (without a sample's shape). Half the change in each element's spin–orbit energy is Cr +0.041, Sb +0.029, Se −0.007. That splits what two elements cause together equally between them, and would add up to the first part if second order were exact.", "Orbital moments are means over a site's atoms, projected on orthogonalised (Löwdin) atomic orbitals, in second variation, and positive where parallel to the atom's spin.", "The dipolar part is summed over the spin density of the run without spin–orbit coupling. It leaves out each atom's field on itself, taking an atom to be all the points that lie nearest to it.", "In its projected form, r²SCAN sees the spin density only along the direction that is being tested, so a tilt of the spins away from that direction has no exchange field.", "The finest k-mesh has 576 points, with a smearing of 0.05 eV. The directions are compared by their free energies at that smearing. The PAW data and the cutoff, of 528 eV, are the defaults of the DFT code.", "The remaining notes are on the crystal's structure and ground state.", "The crystal lies 46 meV per atom above another structure of this formula, one from the Materials Project in space group Pnma.", "The magnetic order is undecided, since the lowest states are too close to rank with confidence.", "The gap depends on the order: in r²SCAN+rVV10 and on the same k-points, another state, with opposed spins and no net moment, has a gap that is 0.22 eV wider.", "Calculated moments can open a gap as narrow as this crystal's in one that is really a metal, as r²SCAN's do in TaSe₂, though a real gap may also be wider."]}, "run_times": {"this_property": ["r²SCAN single point (10 atoms, 72 k-points, spin-polarised): 17 s on 4 vCPUs (Intel Xeon).", "NumPy and SciPy, dipolar sum over the spin density: 7 s on 4 vCPUs (Intel Xeon).", "r²SCAN single point with force-theorem magnetic anisotropy, continued from the converged state (10 atoms, 72 k-points, 576-point k-mesh for the non-self-consistent bands, spin-polarised): 2.4 min on 4 vCPUs (Intel Xeon).", "Together these used 11 vCPU-minutes."]}}